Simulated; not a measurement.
{"formula": "Na2PdO3", "space_group": "C2/m", "property": "orbital make-up of the electronic states", "method": {"name": "r²SCAN, with Löwdin's projections of the states", "program": "our DFT code", "known_error": "In our tests on 61 crystals, our DFT code and VASP agreed within 0.05 eV on a centre and 1 point on a share nine times in ten, but another choice of orbitals often changes a share by 10 to 60% of itself, and typically moves a centre by 0.1 eV, or by 0.3 for an early metal's d and 0.7 for a metal's p."}, "notes": ["Our DFT code projects the states on free atoms' orbitals, made orthogonal by Löwdin's method, and our own script averages over energy, so counts and shares are approximate.", "A shell's centre is the mean energy of the middle 80% of its filled states, over all its element's atoms, and its marks are the means around their 10% and 90% points. Its count includes its share of the bonds, so a formally empty shell has one too.", "What a shell has below the lowest energy that is counted, as in the 2s bands of N, O and F, is left out, so its count can be short.", "Energies are from the valence-band top, and states are counted down to −12 eV. A shell may have gaps between its marks, so its centre is a mean and needn't be a level. Weight in a distant band can pull a mark far out, and the centre too.", "The shares of the highest filled and the lowest empty state are means over any states that are degenerate with them. Those within 0.3 eV can differ, since a flatter band nearby can outweigh that state.", "The rest of the states lies in shells that aren't named, such as most elements' outer s, or in no orbital, as between the atoms. Most metals' empty p shells aren't projected on, so their neighbours' counts and shares take in part of that weight.", "The remaining notes are on the crystal's structure and ground state.", "In our tests on compounds of Rh, Ir, Pd, Pt or Au with oxygen or a halogen, the gap in r²SCAN was typically 30 to 50% narrower than HSE06's, which may itself be too wide."], "values": {"filled_shells": {"Pd 4d": {"electrons_per_atom": 7.9, "centre_eV": -3.66, "lower_mark_eV": -5.7, "upper_mark_eV": -0.6}, "O 2p": {"electrons_per_atom": 5.0, "centre_eV": -2.62, "lower_mark_eV": -5.3, "upper_mark_eV": -0.6}}, "shares_within_0.3_eV_of_the_valence_band_top_percent": {"O 2p": 66, "Pd 4d": 31, "the rest": 3}, "shares_within_0.3_eV_of_the_conduction_band_bottom_percent": {"Pd 4d": 44, "O 2p": 44, "the rest": 11}, "shares_of_the_highest_filled_state_percent": {"O 2p": 68, "Pd 4d": 30, "the rest": 2}, "shares_of_the_lowest_empty_state_percent": {"Pd 4d": 45, "O 2p": 40, "the rest": 14}}, "structure": {"cell": {"a": 5.374, "b": 9.307, "c": 5.589, "beta": 108.99}, "sites": [["Na", "2a", 0, 0, 0], ["Na", "2d", 0, 0.5, 0.5], ["Na", "4g", 0, 0.3411, 0], ["Pd", "4h", 0, 0.167, 0.5], ["O", "4i", 0.2089, 0, 0.7098], ["O", "8j", 0.2478, 0.1817, 0.2905]], "relaxed_in": "r²SCAN", "starting_structure": "a calculated one from the Open Quantum Materials Database"}, "ground_state": {"method": "r²SCAN", "program": "our DFT code", "energy_above_hull_meV_per_atom": 0, "magnetic_order": "none"}, "run_times": {"this_property": ["Our DFT code, r²SCAN single point with density of states (12 atoms, 180 k-points, 1,859-point k-mesh for the density of states): 20 s on 16 vCPUs (AMD EPYC)."]}}